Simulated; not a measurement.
{"formula": "Sr5Au2Sn", "space_group": "I4/mcm", "property": "plasma frequency and Fermi velocity", "method": {"name": "r²SCAN", "program": "The DFT code and BoltzTraP2 26.3.1", "known_error": "In our tests on 28 metals, its plasma frequencies missed the measured ones by 13% in the median and were mostly too high, most of all in the magnets Fe and FeSn, at 1.7 and 2.6 times the measured."}, "notes": ["BoltzTraP2 interpolated the bands from 301 irreducible k-points. The sums over the Fermi surface are at 300 K, without spin–orbit coupling. The plasma frequency is Drude's, unscreened. All electrons are taken to have one mean free path λ, which isn't calculated. Correlations that make electrons heavier are left out.", "These are the figures of the magnetic order that is given, and can change much with that order."], "caution": "The crystal's structure or ground state is in some doubt; see the notes after the results.", "values": {"plasma_frequency_eV": 1.83, "rms_fermi_velocity_1e5_m_per_s": 2.67, "resistivity_times_mean_free_path_1e-16_ohm_m2": 42.6, "lowest_plasma_frequency_eV": 1.75, "highest_plasma_frequency_eV": 1.87, "resistivity_times_mean_free_path_along_best_axis_1e-16_ohm_m2": 41.6, "resistivity_times_mean_free_path_along_worst_axis_1e-16_ohm_m2": 45.0, "spin_polarisation_of_current_percent": -6}, "structure": {"cell": {"a": 8.432, "c": 15.631}, "sites": [["Sr", "4c", 0, 0, 0], ["Sr", "16l", 0.1742, 0.6742, 0.1399], ["Au", "8h", 0.3794, 0.8794, 0], ["Sn", "4a", 0, 0, 0.25]], "relaxed_in": "r²SCAN", "starting_structure": "a calculated one from the Alexandria database"}, "ground_state": {"method": "r²SCAN", "program": "dft", "energy_above_hull_meV_per_atom": 21, "magnetic_order": "ferromagnetic", "kind_of_order_is_decided_in_this_method": false}, "notes_on_the_results": {"notes": ["The plasma frequency is 1.87 eV in the ab plane and 1.75 along c, with a root mean square of 1.83.", "The resistivity times λ is 41.6 × 10⁻¹⁶ Ω m² in the ab plane and 45.0 along c, with a harmonic mean of 42.6.", "The mean plasma frequency is 1.26 eV for the majority spin and 1.33 eV for the minority spin, which add in squares. In these sums the two spins have 0.30 and 0.33 states per eV and atom, with root-mean-square velocities of 2.66 and 2.68 × 10⁵ m/s. With one relaxation time, the current's spin polarisation is 6%, in favour of the minority spin.", "The remaining notes are on the crystal's structure and ground state.", "The magnetic order is undecided, since no order with opposed spins was tried. DFT often gives a metal weak moments that the real one lacks, so this one's may not be real."]}, "run_times": {"this_property": ["r²SCAN single point with band energies, 7 runs (16 atoms, 200 k-points, spin-polarised): from 23 s (bands at 50 k-points) to 5.8 min (bands at 320 k-points) on 16 vCPUs, summing to 14 min.", "BoltzTraP2, band interpolation and Boltzmann transport, 4 runs (16 atoms): from 3 s (14 bands, 20 irreducible k-points) to 5 s (16 bands, 301 irreducible k-points) on 4 vCPUs (Intel Xeon), summing to 15 s.", "Together these used 3.7 vCPU-hours."]}}